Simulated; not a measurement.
{"formula": "Cu6Zn5Si", "space_group": "Cmmm", "property": "plasma frequency and Fermi velocity", "method": {"name": "r²SCAN", "program": "The DFT code and BoltzTraP2 26.3.1", "known_error": "In our tests on 28 metals, its plasma frequencies missed the measured ones by 13% in the median and were mostly too high, most of all in the magnets Fe and FeSn, at 1.7 and 2.6 times the measured."}, "notes": ["BoltzTraP2 interpolated the bands from 4232 irreducible k-points. The sums over the Fermi surface are at 300 K, without spin–orbit coupling. The plasma frequency is Drude's, unscreened. All electrons are taken to have one mean free path λ, which isn't calculated. Correlations that make electrons heavier are left out."], "structure": {"cell": {"a": 4.048, "b": 12.201, "c": 6.009}, "sites": [["Cu", "4k", 0, 0, 0.2621], ["Cu", "8n", 0, 0.3386, 0.2521], ["Zn", "2b", 0.5, 0, 0], ["Zn", "4i", 0, 0.168, 0], ["Zn", "4j", 0, 0.1721, 0.5], ["Si", "2c", 0.5, 0, 0.5]], "relaxed_in": "r²SCAN", "starting_structure": "a calculated one from the Alexandria database"}, "values": {"plasma_frequency_eV": 7.65, "rms_fermi_velocity_1e5_m_per_s": 11.8, "resistivity_times_mean_free_path_1e-16_ohm_m2": 10.3, "lowest_plasma_frequency_eV": 6.99, "highest_plasma_frequency_eV": 8.28, "resistivity_times_mean_free_path_along_best_axis_1e-16_ohm_m2": 8.73, "resistivity_times_mean_free_path_along_worst_axis_1e-16_ohm_m2": 12.1}, "ground_state": {"method": "r²SCAN", "program": "dft", "energy_above_hull_meV_per_atom": 35, "magnetic_order": "none"}, "notes_on_the_results": {"notes": ["The plasma frequency is 8.28 eV along a, 7.63 along c and 6.99 along b, with a root mean square of 7.65. On their own k-mesh, these sums have 0.20 states per eV and atom at the Fermi level.", "The resistivity times λ is 8.73 × 10⁻¹⁶ Ω m² along a, 10.5 along c and 12.1 along b, with a harmonic mean of 10.3."]}, "run_times": {"this_property": ["r²SCAN single point with band energies, 13 runs (12 atoms, 320 k-points): from 14 s (bands at 99 k-points) to 45 s (bands at 788 k-points) on 16 vCPUs (Intel Xeon), summing to 6.8 min.", "BoltzTraP2, band interpolation and Boltzmann transport, 4 runs (12 atoms, 6 bands): from 13 s (99 irreducible k-points) to 23 s (1,576 irreducible k-points) on 4 vCPUs (Intel Xeon), summing to 63 s.", "BoltzTraP2, band interpolation and Boltzmann transport (12 atoms, 6 bands, 4,232 irreducible k-points): 75 s on 32 vCPUs (AMD EPYC).", "Together these used 2.5 vCPU-hours."]}}